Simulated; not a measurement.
{"formula": "MnCr2O4", "space_group": "Fd-3m", "property": "orbital make-up of the electronic states", "method": {"name": "r²SCAN+U (U = 1.7 eV on Mn and 1 eV on Cr), with Löwdin's projections of the states", "program": "our DFT code", "known_error": "In our tests on eleven compounds of Cr to Ni, VASP's U, which acts on other orbitals than our DFT code's, gave the d states 1 to 9 points more of the valence edge, in one made the lowest empty state another band's, and moved the d states' centre up by up to 0.4 eV and the anion's p down by up to 0.6 in the five where those were compared, while another choice of orbitals often changes a share by 10 to 60% of itself."}, "notes": ["Our DFT code projects the states on free atoms' orbitals, made orthogonal by Löwdin's method, and our own script averages over energy, so counts and shares are approximate.", "A shell's centre is the mean energy of the middle 80% of its filled states, over all its element's atoms, and its marks are the means around their 10% and 90% points. Its count includes its share of the bonds, so a formally empty shell has one too.", "What a shell has below the lowest energy that is counted, as in the 2s bands of N, O and F, is left out, so its count can be short.", "Energies are from the valence-band top, and states are counted down to −12 eV. A shell may have gaps between its marks, so its centre is a mean and needn't be a level. Weight in a distant band can pull a mark far out, and the centre too.", "The U lowers the filled states of the shell that it acts on and raises the empty ones, so these figures depend on its size.", "The shares of the highest filled and the lowest empty state are means over any states that are degenerate with them. Those within 0.3 eV can differ, since a flatter band nearby can outweigh that state.", "The rest of the states lies in shells that aren't named, such as most elements' outer s, or in no orbital, as between the atoms. Most metals' empty p shells aren't projected on, so their neighbours' counts and shares take in part of that weight.", "The remaining notes are on the crystal's structure and ground state.", "In our tests on oxides, the gap in r²SCAN with a U missed measured ones by 0.5 eV on average, and was about as often too wide as too narrow.", "r²SCAN+U can choose the wrong magnetic order, or give one to a crystal that really has none."], "caution": "The crystal's structure or ground state is in some doubt; see the notes after the results.", "values": {"filled_shells": {"Mn 3d": {"electrons_per_atom": 5.2, "centre_eV": -2.21, "lower_mark_eV": -5.0, "upper_mark_eV": -0.6}, "Cr 3d": {"electrons_per_atom": 4.1, "centre_eV": -2.23, "lower_mark_eV": -5.5, "upper_mark_eV": -0.4}, "O 2p": {"electrons_per_atom": 5.1, "centre_eV": -3.83, "lower_mark_eV": -5.7, "upper_mark_eV": -1.2}}, "shares_within_0.3_eV_of_the_valence_band_top_percent": {"Cr 3d": 50, "O 2p": 34, "Mn 3d": 10, "the rest": 5}, "shares_within_0.3_eV_of_the_conduction_band_bottom_percent": {"Cr 3d": 69, "O 2p": 9, "Mn 3d": 7, "the rest": 15}, "shares_of_the_highest_filled_state_percent": {"O 2p": 50, "Mn 3d": 47, "the rest": 3}, "shares_of_the_lowest_empty_state_percent": {"Cr 3d": 66, "O 2p": 7, "Mn 3d": 7, "the rest": 21}, "other_spins_edge_below_the_valence_band_top_eV": 0.09, "other_spins_edge_above_the_conduction_band_bottom_eV": 0.11, "top_and_bottom_have_opposite_spins": true}, "structure": {"origin_choice": 2, "cell": {"a": 8.45}, "sites": [["Mn", "8a", 0.125, 0.125, 0.125], ["Cr", "16d", 0.5, 0.5, 0.5], ["O", "32e", 0.2641, 0.2641, 0.2641]], "relaxed_in": "r²SCAN+U (U = 1.7 eV on Mn and 1 eV on Cr)", "starting_structure": "a measured one from the Crystallography Open Database"}, "ground_state": {"method": "r²SCAN+U", "program": "our DFT code", "energy_above_hull_meV_per_atom": 0, "magnetic_order": "ferrimagnetic"}, "notes_on_the_results": {"notes": ["The remaining notes are on the crystal's structure and ground state.", "The lowest calculated mixture of competing phases rests on the fitted energy of Cr, with which that metal's compounds are usually off by 0.1 eV for each of its atoms, and seldom by over 0.3. Alloys and other metal-rich compounds of Cr are left out in r²SCAN+U, and one of them might lower the mixture."]}, "run_times": {"this_property": ["Our DFT code, r²SCAN+U single point with density of states (14 atoms, 5×5×5 k-mesh, 12×12×12 k-mesh for the density of states, spin-polarised): 10 s on 16 vCPUs (AMD EPYC)."]}}